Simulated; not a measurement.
{"formula": "Zr4RuRh", "space_group": "P4/mmm", "property": "relaxed structure and formation energy", "method": {"name": "r²SCAN", "program": "dft", "known_error": "On alloys and other crystals with few anions or none in our tests, it missed measured formation enthalpies by 0.05 eV per atom and volumes by 1.5% on average. Its competing phases and elements may have used any of our builds. Put on one zero, their energies agreed within 0.13 meV per atom in nine of ten, but about one magnetic run in fifty ended in another state."}, "notes": ["A learned potential took the relaxation's first steps, and DFT finished it. No distortion of lower symmetry was looked for, except any that an order of spins or orbitals brings, so the crystal may be unstable against one.", "The hull is built from a list of measured and predicted phases of these elements, in the same method. Most of those were relaxed by a learned potential and then loosely by DFT, which in a few left the potential's cell as it was.", "In our tests the cohesive energies of 22 transition metals missed by 0.4 eV per atom on average, and a compound carries its elements' errors in proportion.", "The states at the Fermi level are averaged over about 0.1 eV.", "A label such as Zr1 counts that element's sites, in the structure's order.", "The formation energy is relative to ω-Zr (lower in r²SCAN than its usual form), hcp Ru and fcc Rh.", "Our list of phases has no other structure of this formula, so none was compared."], "structure": {"cell": {"a": 3.296, "c": 10.573}, "sites": [["Zr", "2g", 0, 0, 0.3459], ["Zr", "2h", 0.5, 0.5, 0.1523], ["Ru", "1a", 0, 0, 0], ["Rh", "1d", 0.5, 0.5, 0.5]], "relaxed_in": "r²SCAN", "before_relaxation": {"source": "a calculated one from the Alexandria database", "space_group": "P4/mmm", "cell": {"a": 3.314, "c": 10.579}, "sites": [["Zr", "2g", 0, 0, 0.3451], ["Zr", "2h", 0.5, 0.5, 0.1532], ["Ru", "1a", 0, 0, 0], ["Rh", "1d", 0.5, 0.5, 0.5]]}}, "values": {"formation_energy_eV_per_atom": -0.517, "energy_above_hull_meV_per_atom": 18, "cohesive_energy_eV_per_atom": 6.27, "band_gap_eV": 0.0, "states_at_fermi_level_per_eV_per_atom": 0.72, "unenhanced_sommerfeld_coefficient_mJ_per_K2_per_mol_of_atoms": 1.7, "density_g_per_cm3": 8.22, "volume_Å3_per_atom": 19.15, "magnetic_order": "none", "dimensions_of_bonding": 3, "is_polar": false, "nearest_neighbours_Å": {"Zr–Ru": 2.83, "Zr–Rh": 2.84}, "neighbours": {"Zr1": "4 Rh at 2.84 Å and 9 Zr (4 at 3.10, 1 at 3.26 and 4 at 3.30 Å)", "Zr2": "4 Ru at 2.83 Å and 9 Zr (4 at 3.10, 1 at 3.22 and 4 at 3.30 Å)", "Ru": "8 Zr at 2.83 Å and 4 Ru at 3.30 Å", "Rh": "8 Zr at 2.84 Å and 4 Rh at 3.30 Å"}, "lowest_mixture_of_other_formulas": [{"formula": "Zr7Rh3", "space_group": "P6_3mc", "share_of_atoms": 0.556, "formation_energy_eV_per_atom": -0.532, "structure_is_from": "Alexandria"}, {"formula": "ZrRu", "space_group": "Pm-3m", "share_of_atoms": 0.333, "formation_energy_eV_per_atom": -0.72, "structure_is_from": "the Materials Project"}, {"formula": "Zr", "share_of_atoms": 0.111}], "energy_above_that_mixture_meV_per_atom": 18}, "notes_on_the_results": {"notes": ["No lower state came from starting with parallel or opposed spins."]}, "run_times": {"relaxation_and_ground_state": ["The learned potential PET-MAD, first guess at the structure, which DFT may not use (6 atoms): 15 s on 4 vCPUs (AMD EPYC).", "r²SCAN single point, 10 runs: from 6 s (6 atoms, 288 k-points, light settings) to 27 s (12 atoms, 144 k-points, spin-polarised, light settings) on 4 vCPUs (AMD EPYC), summing to 2.5 min.", "r²SCAN relaxation (6 atoms, 324 k-points, 5 steps): 15 s on 4 vCPUs (AMD EPYC).", "r²SCAN single point with band energies (6 atoms, 392 k-points, bands at 196 k-points): 18 s on 4 vCPUs (AMD EPYC).", "Together these used 13 vCPU-minutes."]}}